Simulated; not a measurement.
{"formula": "Bi2Pt2O7", "space_group": "Fd-3m", "property": "point defect", "of": {"defect": "Mn on Pt's site"}, "method": {"name": "HSE06 supercell at one k-point, with the atoms held where r²SCAN left them after a search in PBEsol, and corrected for its size", "program": "VASP 6.6.1, with our DFT code for the band gap and the permittivities, and pydefect 0.10.1 for the correction", "known_error": "Twelve levels of V to Ni in five semiconductors, none an oxide or halide, lay 0.2 eV too near the valence band on average and up to 0.75."}, "notes": ["Where Mn has a partly filled d or f shell, its levels are less sure, since its structures and spins come from semilocal functionals, and a hybrid too can misplace such a shell.", "Only the nearest neighbours are listed, so longer bonds may be left out.", "The remaining notes are on the crystal's structure and ground state.", "The ground state's two gaps alone don't show whether spin–orbit coupling has inverted the bands.", "With spin–orbit coupling a gap in r²SCAN is usually too narrow, unless the bands are inverted, so it needn't be nearer the real one than the gap without."], "caution": "Some of these results are doubtful; see the notes after them.", "values": {"host_band_gap_eV": 2.09, "stable_charges": [0, -1, -2], "transition_levels": [{"charges": "0/-1", "above_valence_band_eV": 0.52, "below_conduction_band_eV": 1.57}, {"charges": "-1/-2", "above_valence_band_eV": 1.21, "below_conduction_band_eV": 0.88}]}, "structure": {"origin_choice": 2, "cell": {"a": 10.423}, "sites": [["Bi", "16c", 0, 0, 0], ["Pt", "16d", 0.5, 0.5, 0.5], ["O", "8a", 0.125, 0.125, 0.125], ["O", "48f", 0.4183, 0.125, 0.125]], "relaxed_in": "r²SCAN", "starting_structure": "a calculated one from the Materials Project"}, "ground_state": {"method": "r²SCAN", "program": "our DFT code", "energy_above_hull_meV_per_atom": 11, "magnetic_order": "none"}, "notes_on_the_results": {"notes": ["Charges from +3 to −3 were calculated, in a supercell of 88 atoms whose images lie 10.4 Å apart. There, at one mean-value k-point, away from Γ, VASP relaxed 35 defect structures with PBEsol, and then, with r²SCAN, the best at each charge that the defect held. A relaxation stops, often at its first step in the second functional, once it is predicted to gain under 4 meV more in the first or 8 meV in the second, and that gain is counted. One that runs out of steps may have up to 50 meV left. The size correction (after Kumagai and Oba) uses a static permittivity of 34.", "VASP then ran HSE06 on six of the defect's structures and on the perfect cell, with the atoms held. Those are the states that were stable in r²SCAN or might become so, with any other spin that lay lowest in PBEsol but that neither of the two could hold, and the hybrid hasn't tested any other charge. The valence-band top is the perfect cell's highest level, moved by r²SCAN's step from its k-point to the true top, and the gap of 2.1 eV is HSE06's by our DFT code. These values leave out spin–orbit coupling, which narrows the ground state's gap by 0.25 eV.", "As the Fermi level rises through the gap, the defect's charge goes from 0 to −1, then −2. (0/−1) lies 0.52 eV above the valence-band top and 1.57 eV below the conduction-band bottom. (−1/−2) lies 1.21 eV above the valence-band top and 0.88 eV below the conduction-band bottom. No positive state was found to be stable in the gap.", "Counting from the valence-band top, the study from r²SCAN's energies, in the same gap, has (0/−1) at 1.19 eV; (−1/−2) at 1.44 eV.", "At a charge of 0, with three unpaired electrons and 92% of the atoms' spin on one Mn, it has 6 O at 1.95 Å, where Pt had 6 O at 2.03 Å. At a charge of −1, with four unpaired electrons and 93% of the atoms' spin on one Mn, it has 6 O at 1.94 to 2.08 Å, where Pt had 6 O at 2.03 Å. At a charge of −2, with five unpaired electrons and 93% of the atoms' spin on one Mn, it has 6 O at 2.09 Å, where Pt had 6 O at 2.03 Å.", "In HSE06 some of the charge is in a band at a charge of +3, +1 and −3, so those are left out.", "At a charge of −2, HSE06 leaves a force of 0.9 eV/Å, net of any in the perfect cell, on an atom, so that state might gain up to some tenths of an eV by relaxing.", "The remaining notes are on the crystal's structure and ground state.", "In our tests on compounds of Rh, Ir, Pd, Pt or Au with oxygen or a halogen, so narrow a gap in r²SCAN was typically 45 to 65% narrower than HSE06's, which may itself be too wide."]}, "run_times": {"this_property": ["Our DFT code, HSE06 single point (22 atoms, 4×4×4 k-mesh): 23 s on 16 vCPUs (AMD EPYC).", "Our DFT code, r²SCAN single point with band energies (22 atoms, 4×4×4 k-mesh, bands at 4 k-points): 14 s on 4 vCPUs (Intel Xeon).", "Our DFT code, r²SCAN DFPT Γ-point phonons, permittivity and Born charges with their ground state (22 atoms, 5×5×5 k-mesh, further k-points of its own for the field's response): 86 s on 16 vCPUs (AMD EPYC).", "Our DFT code, r²SCAN DFPT Γ-point phonons with their ground state (22 atoms, 7×7×7 k-mesh): 2.9 min on 16 vCPUs (AMD EPYC).", "pydefect, finite-size charge corrections, 44 runs: 2 to 4 s each on 4 vCPUs, summing to 1.7 min.", "Its runs, timed or not, include those on the perfect crystal, and the semilocal search for the defect's structures."]}}